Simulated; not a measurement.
{"formula": "WMo", "space_group": "Imma", "property": "plasma frequency and Fermi velocity", "method": {"name": "r²SCAN", "program": "The DFT code and BoltzTraP2 26.3.1", "known_error": "In our tests on 28 metals, its plasma frequencies missed the measured ones by 13% in the median and were mostly too high, most of all in the magnets Fe and FeSn, at 1.7 and 2.6 times the measured."}, "notes": ["BoltzTraP2 interpolated the bands from 520 irreducible k-points. The sums over the Fermi surface are at 300 K, without spin–orbit coupling. The plasma frequency is Drude's, unscreened. All electrons are taken to have one mean free path λ, which isn't calculated. Correlations that make electrons heavier are left out."], "values": {"plasma_frequency_eV": 7.43, "rms_fermi_velocity_1e5_m_per_s": 8.59, "resistivity_times_mean_free_path_1e-16_ohm_m2": 8.11, "lowest_plasma_frequency_eV": 7.31, "highest_plasma_frequency_eV": 7.56, "resistivity_times_mean_free_path_along_best_axis_1e-16_ohm_m2": 8.1, "resistivity_times_mean_free_path_along_worst_axis_1e-16_ohm_m2": 8.12}, "structure": {"cell": {"a": 3.159, "b": 4.468, "c": 8.937}, "sites": [["W", "4e", 0, 0.25, 0.1249], ["Mo", "4e", 0, 0.25, 0.625]], "relaxed_in": "r²SCAN", "starting_structure": "a calculated one from the Alexandria database"}, "ground_state": {"method": "r²SCAN", "program": "dft", "energy_above_hull_meV_per_atom": 0, "magnetic_order": "none"}, "notes_on_the_results": {"notes": ["The plasma frequency is 7.56 eV along c, 7.42 along a and 7.31 along b, with a root mean square of 7.43.", "The resistivity times λ is 8.10 × 10⁻¹⁶ Ω m² along b, 8.12 along a and 8.12 along c, with a harmonic mean of 8.11."]}, "run_times": {"this_property": ["r²SCAN single point with band energies, 3 runs (4 atoms, 800 k-points): from 7 s (bands at 320 k-points) to 20 s (bands at 520 k-points) on 4 vCPUs (AMD EPYC), summing to 41 s.", "BoltzTraP2, band interpolation and Boltzmann transport, 2 runs (4 atoms, 6 bands): 10 s (210 irreducible k-points) and 11 s (520 irreducible k-points) on 4 vCPUs (Intel Xeon).", "Together these used 4.1 vCPU-minutes."]}}